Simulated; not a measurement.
{"formula": "Ca2ZrSnO6", "space_group": "R3", "property": "lattice thermal conductivity", "of": {"temperature_K": 600}, "method": {"name": "the phonons' Boltzmann equation with three-phonon, four-phonon and isotope scattering, and wave-like tunnelling between branches, on forces from r²SCAN", "program": "The DFT code, phono3py 4.13 and FourPhonon 1.3, with our own scripts for the force constants", "known_error": "In our test of r²SCAN near 300 K on 7 crystals with such strongly damped phonons, it was typically a factor of 1.4 from the measured value, and mostly too low."}, "notes": ["The crystal is taken as perfectly ordered, and any mixing of its elements on one kind of site, as in a solid solution, would usually lower the conductivity, and greatly if their masses differ widely.", "The conductivity is a mean over directions, for the perfect lattice as it is at 0 K, whether or not that survives to this temperature.", "The force constants were fitted to the forces in 142 randomly displaced supercells, with Born charges found by perturbation theory with r²SCAN.", "The strongest bonds set the cubic forces' share, which says little of a loosely held atom.", "The carriers' medians are weighted by the heat that each mode carries, and that of the free path needn't be the product of the other two. These medians follow whichever modes still carry the heat, so more scattering can raise them.", "Branches are counted from the lowest at each wavevector.", "The phonons' mesh has 729 wavevectors, and a listed mode's share of the heat is that of all its equivalent wavevectors together. The modes nearest Γ also stand for the longer waves that the mesh misses, so their shares, and those of the lowest frequencies, depend on the mesh.", "Tunnelling between branches is in the conductivity, and is left out of the shares of the heat and of the medians.", "An element's sites are numbered in the order in which the structure lists them.", "Wavevectors q are in the reciprocal axes of the conventional cell.", "The values leave out spin–orbit coupling.", "The remaining notes are on the crystal's structure and ground state.", "The gap in r²SCAN is typically 20 to 30% too narrow, by our tests."], "caution": "Some of these results are doubtful; see the notes after them.", "values": {"conductivity_W_per_m_K": 4.0, "conductivity_by_axis_W_per_m_K": {"a": 4.1, "b": 4.1, "c": 3.7}, "isotopically_pure_conductivity_W_per_m_K": 4.0, "conductivity_in_100_nm_grains_W_per_m_K": 3.1, "conductivity_by_axis_within_one_100_nm_grain_W_per_m_K": {"a": 3.2, "b": 3.2, "c": 2.9}, "frequency_below_which_heat_is_carried_in_100_nm_grains_cm-1": {"50%": 92, "90%": 268}, "percent_of_heat_by_the_lowest_three_branches_in_100_nm_grains": 73, "lattice_thermal_diffusivity_mm2_per_s": 1.3, "isochoric_heat_capacity_MJ_per_m3_K": 3.0, "heat_carriers": {"median_free_path_nm": 21, "median_speed_km_per_s": 3.6, "median_lifetime_ps": 4.4, "percent_of_heat_capacity_that_carries_half_the_heat": 0.51}, "frequency_below_which_heat_is_carried_cm-1": {"50%": 77, "90%": 229}, "percent_of_heat_by_frequency_cm-1": {"0 to 50": 23, "50 to 100": 44, "100 to 150": 14, "150 to 200": 6, "200 to 250": 4, "250 to 300": 3, "300 to 350": 2, "over 350": 4}, "percent_of_heat_by_branch": {"1": 28, "2": 24, "3": 28, "4": 2, "5": 2, "6": 2, "7 to 30": 15}, "modes_that_carry_the_most_heat": [{"branch": 3, "at": "q = (1/9, 0, 0)", "equivalent_wavevectors": 6, "frequency_cm-1": 59, "speed_km_per_s": 7.6, "lifetime_ps": 12, "percent_of_heat": 9.3}, {"branch": 1, "at": "q = (1/9, 0, 0)", "equivalent_wavevectors": 6, "frequency_cm-1": 31, "speed_km_per_s": 4.0, "lifetime_ps": 28, "percent_of_heat": 6.3}, {"branch": 2, "at": "q = (1/9, 0, 0)", "equivalent_wavevectors": 6, "frequency_cm-1": 32, "speed_km_per_s": 4.1, "lifetime_ps": 17, "percent_of_heat": 4.0}, {"branch": 3, "at": "q = (0, 0, 1/3)", "equivalent_wavevectors": 2, "frequency_cm-1": 52, "speed_km_per_s": 6.4, "lifetime_ps": 16, "percent_of_heat": 3.6}, {"branch": 1, "at": "q = (1/9, 0, 1/3)", "equivalent_wavevectors": 6, "frequency_cm-1": 42, "speed_km_per_s": 3.7, "lifetime_ps": 18, "percent_of_heat": 3.1}, {"branch": 3, "at": "q = (0, 1/9, 1/3)", "equivalent_wavevectors": 6, "frequency_cm-1": 79, "speed_km_per_s": 6.9, "lifetime_ps": 4.8, "percent_of_heat": 2.9}, {"branch": 1, "at": "q = (0, 1/9, 1/3)", "equivalent_wavevectors": 6, "frequency_cm-1": 41, "speed_km_per_s": 3.5, "lifetime_ps": 15, "percent_of_heat": 2.4}, {"branch": 2, "at": "q = (0, 1/9, 1/3)", "equivalent_wavevectors": 6, "frequency_cm-1": 44, "speed_km_per_s": 3.8, "lifetime_ps": 12, "percent_of_heat": 2.3}], "heat_capacity_weighted_anharmonic_linewidth_percent_of_frequency": 4.8, "cubic_forces_at_classical_thermal_displacements_percent_of_harmonic": 21, "four_phonon_percent_of_heat_carrying_phonons_scattering": 9, "tunnelling_percent_of_conductivity": 18}, "structure": {"cell": {"a": 5.631, "c": 14.148}, "sites": [["Ca", "3a", 0, 0, 0], ["Ca", "3a", 0, 0, 0.4991], ["Zr", "3a", 0, 0, 0.2274], ["Sn", "3a", 0, 0, 0.7259], ["O", "9b", 0.0771, 0.344, 0.799], ["O", "9b", 0.0805, 0.732, 0.3002]], "relaxed_in": "r²SCAN", "starting_structure": "a calculated one from the Alexandria database"}, "ground_state": {"method": "r²SCAN", "program": "dft", "energy_above_hull_meV_per_atom": 21, "magnetic_order": "none"}, "notes_on_the_results": {"notes": ["The conductivity would be 9% higher without four-phonon scattering, and unchanged in the relaxation-time approximation.", "Our own correction for the longest sound waves, which phono3py's mesh samples poorly, gives 14% of the conductivity.", "The grains' walls are taken to scatter every phonon. The conductivity in grains includes 0.72 W/(m K) of tunnelling, which was calculated again with the walls' scattering added to the modes' widths. The values by axis within one grain include tunnelling.", "Tunnelling isn't calculated again for the mean values without four-phonon scattering and with one isotope of each element, but is held at 0.72 W/(m K).", "By the fitted force constants, the lowest optical mode at Γ is 168 cm⁻¹, moving the atoms mostly along c, with 84% of its kinetic energy on Ca (53% on Ca1 and 32% on Ca2); and the lowest mode of the waves that double the cell, at q = (0, 1/2, 1), is 95 cm⁻¹, with 27% of its kinetic energy on Sn, 26% on O (13% on O1 and 13% on O2), 25% on Ca (15% on Ca1) and 22% on Zr. A mode can be low because its atoms are heavy, so these shares needn't show which atom is held most loosely.", "At 600 K its phonons are strongly damped. Heat then also shifts their frequencies, which is left out, and can change the value by a third or more.", "A separate calculation of its harmonic spectrum, by frozen waves, found no imaginary mode at its own wavevectors.", "The remaining notes are on the crystal's structure and ground state.", "The crystal lies 21 meV per atom above another structure of this formula, one from our own calculations in space group P2_1/c."]}, "run_times": {"this_property": ["Drawing of randomly displaced supercells: 1 s on 4 vCPUs (AMD EPYC).", "r²SCAN single point, 108 runs: from 10 s (30 atoms, 9 k-points) to 31 s (50 atoms, 2×2×2 k-mesh) on 4 vCPUs (AMD EPYC), summing to 34 min.", "r²SCAN single point, 38 runs (50 atoms): from 7 s (12 k-points) to 11 s (9 k-points) on 16 vCPUs, summing to 5.7 min.", "r²SCAN DFPT permittivity and Born charges with their ground state (10 atoms, 4×4×4 k-mesh, further k-points of its own for the field's response): 11 s on 16 vCPUs (AMD EPYC).", "phono3py and FourPhonon, phonon Boltzmann transport with three-phonon scattering and randomly sampled four-phonon processes, after a fit of force constants to given forces (10 atoms, 729 three-phonon q-points): 4.8 min on 16 vCPUs (AMD EPYC).", "Together these used 5.1 vCPU-hours."]}}